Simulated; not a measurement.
{"formula": "Y3Ga7Al2", "space_group": "Cmmm", "property": "plasma frequency and Fermi velocity", "method": {"name": "r²SCAN", "program": "The DFT code and BoltzTraP2 26.3.1", "known_error": "In our tests on 28 metals, its plasma frequencies missed the measured ones by 13% in the median and were mostly too high, most of all in the magnets Fe and FeSn, at 1.7 and 2.6 times the measured."}, "notes": ["BoltzTraP2 interpolated the bands from 2760 irreducible k-points. The sums over the Fermi surface are at 300 K, without spin–orbit coupling. The plasma frequency is Drude's, unscreened. All electrons are taken to have one mean free path λ, which isn't calculated. Correlations that make electrons heavier are left out."], "structure": {"cell": {"a": 4.174, "b": 26.946, "c": 4.186}, "sites": [["Y", "2a", 0, 0, 0], ["Y", "4j", 0, 0.3162, 0.5], ["Ga", "2c", 0.5, 0, 0.5], ["Ga", "4i", 0, 0.2277, 0], ["Ga", "4i", 0, 0.4175, 0], ["Ga", "4j", 0, 0.0822, 0.5], ["Al", "4i", 0, 0.1369, 0]], "relaxed_in": "r²SCAN", "starting_structure": "a calculated one from the Alexandria database"}, "values": {"plasma_frequency_eV": 4.16, "rms_fermi_velocity_1e5_m_per_s": 6.58, "resistivity_times_mean_free_path_1e-16_ohm_m2": 20.3, "lowest_plasma_frequency_eV": 3.32, "highest_plasma_frequency_eV": 4.68, "resistivity_times_mean_free_path_along_best_axis_1e-16_ohm_m2": 16.8, "resistivity_times_mean_free_path_along_worst_axis_1e-16_ohm_m2": 28.1}, "ground_state": {"method": "r²SCAN", "program": "dft", "energy_above_hull_meV_per_atom": 61, "magnetic_order": "none"}, "notes_on_the_results": {"notes": ["The plasma frequency is 4.68 eV along a, 4.35 along c and 3.32 along b, with a root mean square of 4.16. On their own k-mesh, these sums have 0.30 states per eV and atom at the Fermi level.", "The resistivity times λ is 16.8 × 10⁻¹⁶ Ω m² along a, 18.9 along c and 28.1 along b, with a harmonic mean of 20.3."]}, "run_times": {"this_property": ["r²SCAN single point with band energies, 10 runs (12 atoms, 200 k-points): from 10 s (bands at 85 k-points) to 42 s (bands at 1,380 k-points) on 16 vCPUs (AMD EPYC), summing to 4.2 min.", "BoltzTraP2, band interpolation and Boltzmann transport, 5 runs (12 atoms, 6 bands): from 5 s (85 irreducible k-points) to 50 s (2,760 irreducible k-points) on 4 vCPUs (AMD EPYC), summing to 78 s.", "Together these used 72 vCPU-minutes."]}}